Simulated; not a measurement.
{"series": "Loss of NEt2 from MCl2(NEt2) as a radical, in the gas", "what_changes": "the central atom, M", "about": "These values are gathered from the members' own records, and the series may have further members that aren't given here. A pair of members is compared in the methods that have both. The methods disagree on it if two put it in opposite orders, each by more than any stated margin, and it's otherwise too close to tell if one is within that margin. Signs are counted likewise. A percentage is null where the mean size is within the margin. Agreement between methods doesn't show that they're right.", "quantities": [{"quantity": "the reaction's enthalpy at 298 K, in kJ/mol", "methods_and_checks": [{"for": ["ScCl2(NEt2)", "YCl2(NEt2)", "LaCl2(NEt2)"], "about": "Single points, in Gaussian bases, on PBE0-D3(BJ) structures, with shared vibrational and spin–orbit terms. CCSD(T) is in a triple-zeta basis, with MP2's correction to quadruple zeta. A member may never have been made. The check that follows covers only the members that are marked as within it. On 30 measured transition metals' bond enthalpies (nearly all to F, Cl or methyl, and none of them to Zr or Hf), ωB97M-V is off by a mean of 18 kJ/mol (4.8%), and passes the marks that were set beforehand."}, {"for": ["BCl2(NEt2)", "AlCl2(NEt2)", "GaCl2(NEt2)", "InCl2(NEt2)", "PCl2(NEt2)", "AsCl2(NEt2)", "SbCl2(NEt2)", "BiCl2(NEt2)"], "about": "Single points, in Gaussian bases, on PBE0-D3(BJ) structures, with shared vibrational and spin–orbit terms. CCSD(T) is in a triple-zeta basis, with MP2's correction to quadruple zeta. A member may never have been made. The check that follows covers only the members that are marked as within it. On 36 measured main-group bond enthalpies (nearly all to H, halogens or alkyls, and none of them to Ga or In), ωB97M-V is off by a mean of 10 kJ/mol (3.1%), and passes the marks that were set beforehand."}], "members": [{"member": "ScCl2(NEt2)", "note": "ωB97M-V's reaction energy is 31 kJ/mol below CCSD(T)'s 405 (both electronic), so the main value is unsure.", "ωB97M-V": 364.6, "PBE0-D3(BJ)": 362.8, "r²SCAN-D4": 357.7, "ωB97M(2)": 380.3, "CCSD(T)": 395.7}, {"member": "YCl2(NEt2)", "ωB97M-V": 372.5, "PBE0-D3(BJ)": 356.7, "r²SCAN-D4": 349.7, "ωB97M(2)": 368.2, "CCSD(T)": 378.1}, {"member": "LaCl2(NEt2)", "ωB97M-V": 372.1, "PBE0-D3(BJ)": 354.8, "r²SCAN-D4": 344.6, "ωB97M(2)": 367.9, "CCSD(T)": 368.6}, {"member": "BCl2(NEt2)", "ωB97M-V": 527.6, "PBE0-D3(BJ)": 503.3, "r²SCAN-D4": 480.7, "ωB97M(2)": 530.5, "CCSD(T)": 524.1}, {"member": "AlCl2(NEt2)", "ωB97M-V": 389.3, "PBE0-D3(BJ)": 363.0, "r²SCAN-D4": 353.5, "ωB97M(2)": 389.8, "CCSD(T)": 391.7}, {"member": "GaCl2(NEt2)", "ωB97M-V": 302.8, "PBE0-D3(BJ)": 290.7, "r²SCAN-D4": 279.3, "ωB97M(2)": 317.4, "CCSD(T)": 322.4}, {"member": "InCl2(NEt2)", "ωB97M-V": 231.7, "PBE0-D3(BJ)": 214.9, "r²SCAN-D4": 203.6, "ωB97M(2)": 241.1, "CCSD(T)": 240.4}, {"member": "PCl2(NEt2)", "ωB97M-V": 303.8, "PBE0-D3(BJ)": 287.0, "r²SCAN-D4": 270.1, "ωB97M(2)": 310.1, "CCSD(T)": 303.4}, {"member": "AsCl2(NEt2)", "ωB97M-V": 243.6, "PBE0-D3(BJ)": 236.7, "r²SCAN-D4": 223.6, "ωB97M(2)": 257.8, "CCSD(T)": 252.8}, {"member": "SbCl2(NEt2)", "ωB97M-V": 228.6, "PBE0-D3(BJ)": 221.9, "r²SCAN-D4": 209.6, "ωB97M(2)": 242.5, "CCSD(T)": 238.9}, {"member": "BiCl2(NEt2)", "ωB97M-V": 180.8, "PBE0-D3(BJ)": 178.0, "r²SCAN-D4": 168.8, "ωB97M(2)": 196.1, "CCSD(T)": 196.1}], "agreement": {"margin": 4.0, "all methods": {"on_each_member's_sign": {"agree": 11, "disagree": 0}, "on_each_pair's_order": {"agree": 48, "disagree": 3, "too_close_to_tell": 4}}, "PBE0-D3(BJ) against ωB97M-V": {"on_each_member's_sign": {"agree": 11, "disagree": 0}, "on_each_pair's_order": {"agree": 49, "disagree": 2, "too_close_to_tell": 4}, "mean_difference": -13.4, "mean_absolute_difference_as_percent_of_the_mean_size": 4.2, "mean_absolute_difference_in_changes_between_members_as_percent_of_their_mean_size": 8.5}, "r²SCAN-D4 against ωB97M-V": {"on_each_member's_sign": {"agree": 11, "disagree": 0}, "on_each_pair's_order": {"agree": 48, "disagree": 3, "too_close_to_tell": 4}, "mean_difference": -25.1, "mean_absolute_difference_as_percent_of_the_mean_size": 7.9, "mean_absolute_difference_in_changes_between_members_as_percent_of_their_mean_size": 11.6}, "ωB97M(2) against ωB97M-V": {"on_each_member's_sign": {"agree": 11, "disagree": 0}, "on_each_pair's_order": {"agree": 50, "disagree": 2, "too_close_to_tell": 3}, "mean_difference": 7.66, "mean_absolute_difference_as_percent_of_the_mean_size": 2.9, "mean_absolute_difference_in_changes_between_members_as_percent_of_their_mean_size": 8.0}, "CCSD(T) against ωB97M-V": {"on_each_member's_sign": {"agree": 11, "disagree": 0}, "on_each_pair's_order": {"agree": 49, "disagree": 2, "too_close_to_tell": 4}, "mean_difference": 8.62, "mean_absolute_difference_as_percent_of_the_mean_size": 3.1, "mean_absolute_difference_in_changes_between_members_as_percent_of_their_mean_size": 10.6}}}, {"quantity": "the length of the bond that breaks, in Å", "methods_and_checks": ["Relaxed in PBE0-D3(BJ), in the DFT code. On 33 measured gas-phase bond lengths, PBE0-D3(BJ) is off by a mean of 0.009 Å (0.5%), and passes the marks that were set beforehand."], "members": [{"member": "ScCl2(NEt2)", "PBE0-D3(BJ)": 1.947}, {"member": "YCl2(NEt2)", "PBE0-D3(BJ)": 2.111}, {"member": "LaCl2(NEt2)", "PBE0-D3(BJ)": 2.201}, {"member": "BCl2(NEt2)", "PBE0-D3(BJ)": 1.385}, {"member": "AlCl2(NEt2)", "PBE0-D3(BJ)": 1.752}, {"member": "GaCl2(NEt2)", "PBE0-D3(BJ)": 1.786}, {"member": "InCl2(NEt2)", "PBE0-D3(BJ)": 1.996}, {"member": "PCl2(NEt2)", "PBE0-D3(BJ)": 1.649}, {"member": "AsCl2(NEt2)", "PBE0-D3(BJ)": 1.796}, {"member": "SbCl2(NEt2)", "PBE0-D3(BJ)": 1.974}, {"member": "BiCl2(NEt2)", "PBE0-D3(BJ)": 2.107}]}]}